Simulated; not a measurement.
{"material": "amorphous Sn₆₆Hf₁₈In₁₆ oxide", "nominal_atomic_percent": {"Hf": 6.16, "In": 5.48, "O": 65.75, "Sn": 22.6}, "how_its_cells_were_made": "The learned potential PET-MAD-S 1.6 cooled 6 melts of about 101 atoms (starting temperature 3400 to 3800 K) at 76 to 250 K/ps, with its pressure corrected to DFT's, to 45% of their starting temperature, and then to 300 K in a few ps. VASP, in r²SCAN+rVV10 without spin, then relaxed each glass's atoms and volume at 0 K. Springs kept the hot anions from pairing. So fast a quench leaves more disorder than a real glass has, and the composition may really crystallise or unmix.", "cell": "Number 6 of 6. One cell's values scatter about the glass's.", "atoms_in_the_cell": {"Hf": 6, "In": 6, "O": 67, "Sn": 23}, "structure": {"method": "A learned potential's quench, last relaxed in r²SCAN+rVV10 by our DFT code.", "cubic_cell_side_angstrom": 10.844, "positions_angstrom": {"Hf": [[3.55, 9.75, 4.75], [2.35, 1.16, 7.13], [9.81, 8.16, 10.59], [4.33, 2.32, 4.9], [3.84, 6.03, 5.61], [4.89, 4.23, 10.67]], "In": [[8.82, 10.38, 8.31], [7.49, 5.11, 8.68], [10.19, 4.87, 0.11], [2.4, 0.8, 10.41], [6.42, 8.17, 7.09], [7.85, 2.98, 5.75]], "O": [[8.34, 1.15, 4.7], [3.73, 5.0, 1.48], [8.12, 4.66, 6.79], [5.12, 4.33, 5.15], [3.02, 4.99, 9.79], [9.15, 1.81, 7.13], [2.46, 3.23, 4.38], [1.11, 4.79, 1.43], [3.35, 0.92, 3.36], [10.27, 0.09, 3.52], [10.33, 10.31, 6.76], [5.77, 3.56, 8.88], [4.9, 6.52, 3.84], [6.0, 8.25, 1.03], [0.71, 2.38, 2.43], [8.19, 7.27, 4.88], [3.73, 0.95, 8.78], [7.44, 9.97, 6.77], [8.69, 6.19, 10.19], [7.99, 9.02, 9.8], [8.86, 1.83, 1.67], [3.69, 7.49, 10.63], [6.19, 1.76, 6.22], [5.35, 9.1, 8.78], [4.33, 9.27, 2.87], [10.1, 5.36, 4.56], [0.9, 2.76, 6.96], [10.33, 8.79, 8.76], [5.9, 2.4, 0.47], [1.9, 7.3, 8.14], [4.59, 10.64, 0.55], [8.03, 7.04, 7.68], [5.95, 5.88, 9.89], [2.49, 9.56, 10.0], [6.7, 0.75, 9.2], [10.24, 2.9, 4.79], [2.02, 5.67, 4.32], [1.92, 10.66, 1.35], [3.27, 2.37, 0.8], [8.65, 3.51, 9.81], [2.99, 7.86, 5.22], [6.3, 4.78, 1.24], [1.37, 0.84, 5.25], [4.03, 0.45, 5.88], [7.26, 0.12, 0.93], [5.59, 9.06, 5.1], [2.48, 9.74, 7.18], [9.26, 4.88, 1.96], [7.62, 3.75, 3.79], [1.76, 9.54, 3.87], [0.5, 3.9, 9.51], [10.79, 5.28, 7.17], [3.73, 2.64, 6.87], [2.52, 4.97, 6.74], [1.11, 1.11, 8.82], [4.64, 3.15, 2.93], [5.78, 1.06, 3.74], [9.39, 1.0, 9.73], [2.32, 7.57, 2.03], [7.08, 6.47, 2.79], [8.62, 7.65, 1.37], [10.65, 7.69, 2.81], [4.61, 7.09, 7.2], [10.09, 9.79, 0.81], [0.54, 6.64, 10.43], [0.12, 7.65, 5.75], [7.52, 9.62, 3.38]], "Sn": [[8.87, 10.54, 2.12], [7.78, 1.85, 10.68], [4.86, 1.34, 1.9], [3.22, 9.1, 1.09], [7.08, 6.57, 0.6], [1.34, 0.55, 3.11], [6.0, 8.17, 3.2], [5.32, 1.83, 8.05], [9.1, 6.62, 3.19], [6.83, 10.77, 5.04], [0.73, 8.79, 7.24], [10.21, 0.95, 5.48], [6.26, 9.81, 10.44], [3.51, 8.36, 8.72], [0.95, 4.26, 5.48], [1.36, 7.54, 3.95], [9.49, 3.19, 2.97], [1.55, 5.32, 8.44], [2.45, 3.58, 2.34], [5.9, 4.77, 3.26], [2.32, 6.18, 0.58], [10.39, 2.41, 8.59], [9.29, 6.33, 6.24]]}}, "density": {"method": "The volume that VASP's r²SCAN+rVV10 gave after the learned potential's quench.", "known_error": "It was 4% from the measured density (root mean square) in 45 oxide glasses and dense films.", "g_per_cm3": 7.24}, "thermal_conductivity": {"method": "Calculated by the harmonic theory of Allen and Feldman, in r²SCAN+rVV10 without spin, by our plane-wave PAW DFT code. That relaxed the cell's atoms again at its volume, to 0.003 eV/Å, and found its force constants by perturbation theory, at 500 eV and Γ. They were interpolated to 4×4×4 wavevectors, with the long-ranged forces of the Born charges. A mode's diffusivity sums its couplings to the others by the heat flux, and we gave that sum's delta function a Gaussian's standard deviation of 1.1 meV, which is four spacings of the lower half of the modes. The modes have Bose–Einstein statistics, and the structure is frozen at every temperature. Anharmonicity, the long free paths of sound waves, any electrons' heat and a film's interfaces are left out.", "known_error": "It usually reads low, and it failed its check on films. For about 55 bulk oxide glasses at room temperature, it gave a median 0.8 of the measured value, and 0.65 to 1.1 for eight in ten. About a quarter of those were measured as diffusivities, which we multiplied by our own heat capacities. For 19 oxide and nitride films the median was 0.8 too, but that range was 0.5 to 1.6, and it predicted the changes between one laboratory's films no better than assuming none. In–Zn and In–Ga–Zn oxides read 0.45 to 0.75, and no oxide of Hf or Zr could be checked. Other temperatures are nearly unchecked, and the cold values can be much lower still, as Si₃N₄'s was at 100 K.", "at_300_k_w_per_m_k": 0.821, "along_x_y_and_z_at_300_k_w_per_m_k": [0.785, 0.83, 0.846], "by_temperature_w_per_m_k": {"100 K": 0.418, "150 K": 0.571, "200 K": 0.683, "250 K": 0.764, "300 K": 0.821, "400 K": 0.891, "500 K": 0.93, "600 K": 0.953}}, "dielectric_response": {"method": "Perturbation theory in r²SCAN+rVV10 by our DFT code, on a shifted 2×2×2 mesh, with the ions' part from the harmonic modes at Γ. One soft mode can dominate that part in a cell.", "known_error": "These weren't themselves checked against measurements. In 356 oxide cells both constants were a median 2% above those of a method in VASP, whose static constant erred by about 25% against measured oxides. That one was 1.6 to 1.8 times too high for five of nine films with much La or Zr, and only 0.4 to 0.6 of the four highest measured constants, those of Nb₂O₅, SrTa₂O₆, LaLuO₃ and a bismuth borate.", "electronic_dielectric_constant": 4.37, "static_dielectric_constant": 16.1, "mean_born_charges_e": {"Hf": 4.94, "In": 3.38, "O": -2.18, "Sn": 4.17}}, "notes_on_the_results": {"remarks": ["1 of the 6 melts showed Bragg peaks at first, and ended amorphous only when cooled again, faster."]}, "run_times": ["r²SCAN+rVV10 relaxation, perturbation theory with a field and Allen–Feldman sums in our DFT code (102 atoms): 726 s on 16 vCPUs (AMD EPYC)."]}